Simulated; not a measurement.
{"formula": "Fe4Ni5Rh4", "space_group": "I4/m", "property": "orbital make-up of the electronic states", "method": {"name": "r²SCAN, with Löwdin's projections of the states", "program": "our DFT code", "known_error": "In our tests on 61 crystals, our DFT code and VASP agreed within 0.05 eV on a centre and 1 point on a share nine times in ten, but another choice of orbitals often changes a share by 10 to 60% of itself, and typically moves a centre by 0.1 eV, or by 0.3 for an early metal's d and 0.7 for a metal's p."}, "notes": ["Our DFT code projects the states on free atoms' orbitals, made orthogonal by Löwdin's method, and our own script averages over energy, so counts and shares are approximate.", "A shell's centre is the mean energy of the middle 80% of its filled states, over all its element's atoms, and its marks are the means around their 10% and 90% points. Its count includes its share of the bonds, so a formally empty shell has one too.", "Energies are from the Fermi level, and states are counted down to −12 eV. A shell may have gaps between its marks, so its centre is a mean and needn't be a level. Weight in a distant band can pull a mark far out, and the centre too.", "Densities of states are of both spins, and are converged to about 5%, except beside narrow peaks and in dips. Those at the Fermi level are averaged over about 0.1 eV, so beside a steep edge they take in its tail.", "The rest of the states lies in shells that aren't named, such as most elements' outer s, or in no orbital, as between the atoms. Most metals' empty p shells aren't projected on, so their neighbours' counts and shares take in part of that weight.", "The remaining notes are on the crystal's structure and ground state.", "r²SCAN puts the magnetic metals Cr, Fe and Co too low in energy beside many of their compounds, so one that has been made can seem unstable, most of all where that element is among its competing phases.", "r²SCAN can give a metal moments that are too large, or that the real one lacks, and can choose the wrong order."], "caution": "The crystal's structure or ground state is in some doubt; see the notes after the results.", "values": {"filled_shells": {"Fe 3d": {"electrons_per_atom": 6.5, "centre_eV": -3.51, "lower_mark_eV": -5.3, "upper_mark_eV": -1.1}, "Ni 3d": {"electrons_per_atom": 8.8, "centre_eV": -2.3, "lower_mark_eV": -4.3, "upper_mark_eV": -0.9}, "Rh 4d": {"electrons_per_atom": 8.4, "centre_eV": -2.83, "lower_mark_eV": -5.2, "upper_mark_eV": -0.7}}, "states_at_the_fermi_level_per_eV_per_atom": 0.51, "mean_states_per_eV_per_atom_in_ranges_from_the_fermi_level": {"−1.5 to 0 eV": 1.36, "−0.3 to 0 eV": 0.64, "0 to 0.3 eV": 0.59, "0 to 1.5 eV": 0.84}, "shares_at_the_fermi_level_percent": {"Rh 4d": 36, "Ni 3d": 29, "Fe 3d": 19, "the rest": 16}, "states_at_the_fermi_level_per_eV_per_atom_of_its_element": {"Fe 3d": 0.32, "Ni 3d": 0.38, "Rh 4d": 0.59}}, "structure": {"cell": {"a": 9.268, "c": 3.699}, "sites": [["Fe", "8h", 0.143, 0.2224, 0], ["Ni", "2a", 0, 0, 0], ["Ni", "8h", 0.3177, 0.4568, 0], ["Rh", "8h", 0.0906, 0.6208, 0]], "relaxed_in": "r²SCAN", "starting_structure": "a calculated one from the Alexandria database"}, "ground_state": {"method": "r²SCAN", "program": "our DFT code", "energy_above_hull_meV_per_atom": 54, "magnetic_order": "ferromagnetic"}, "notes_on_the_results": {"notes": ["Within 1.5 eV of the Fermi level the density of states, per eV and atom and averaged over about 0.1 eV, is highest (2.36) at the lower end of that range. Within 1.5 eV of the Fermi level it is lowest (0.49) at +0.05 eV.", "The remaining notes are on the crystal's structure and ground state.", "The ground state leaves out spin–orbit coupling, which is strong on Rh, and can change or remove the moments, and with them the order and any gap."]}, "run_times": {"this_property": ["Our DFT code, r²SCAN single point with density of states (13 atoms, 10×10×10 k-mesh, 19×19×19 k-mesh for the density of states, spin-polarised): 4.1 min on 16 vCPUs (Intel Xeon)."]}}